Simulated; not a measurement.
{"formula": "ZrTiFe4", "space_group": "P-3m1", "property": "band gap", "method": {"name": "HSE06, without phonons or spin–orbit coupling", "program": "dft", "known_error": "In our tests HSE06 closed several narrow gaps, of up to 0.3 eV, and an optical one of 0.75 eV. A zero can also be false where the real crystal has a lower symmetry."}, "notes": ["The remaining notes are on the crystal's structure and ground state.", "r²SCAN puts the magnetic metals Cr, Fe and Co too low in energy beside many of their compounds, so one that has been made can seem unstable, most of all where that element is among its competing phases.", "r²SCAN can give a metal moments that are too large, or that the real one lacks, and can choose the wrong order."], "values": {"band_gap_eV": 0.0}, "structure": {"cell": {"a": 4.944, "c": 8.023}, "sites": [["Zr", "2d", "1/3", "2/3", 0.0679], ["Ti", "2d", "1/3", "2/3", 0.4464], ["Fe", "1a", 0, 0, 0], ["Fe", "1b", 0, 0, 0.5], ["Fe", "6i", 0.1681, 0.8319, 0.7439]], "relaxed_in": "r²SCAN", "starting_structure": "a calculated one from the Materials Project"}, "ground_state": {"method": "r²SCAN", "program": "dft", "energy_above_hull_meV_per_atom": 12, "band_gap_eV": 0.0, "magnetic_order": "ferrimagnetic"}, "notes_on_the_results": {"notes": ["Neither spin has a gap at the Fermi level in HSE06.", "The remaining notes are on the crystal's structure and ground state.", "Another structure of this formula, one built by analogy with a form of HfZrFe₄, in space group F-43m, lies 12 meV per atom below the crystal."]}, "run_times": {"this_property": ["HSE06 single point with band energies (12 atoms, 144 k-points, bands at 6 k-points, spin-polarised): 83 s on 16 vCPUs (AMD EPYC).", "HSE06 single point (12 atoms, 144 k-points, spin-polarised): 2.5 min on 16 vCPUs (Intel Xeon).", "Together these used 63 vCPU-minutes."]}}